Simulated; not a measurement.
{"formula": "Ca3Pd3Ag", "space_group": "Cmcm", "property": "relaxed structure and formation energy", "method": {"name": "r²SCAN", "program": "dft", "known_error": "On alloys and other crystals with few anions or none in our tests, it missed measured formation enthalpies by 0.05 eV per atom and volumes by 1.5% on average. Its competing phases and elements may have used any of our builds. Put on one zero, their energies agreed within 0.13 meV per atom in nine of ten, but about one magnetic run in fifty ended in another state."}, "notes": ["A learned potential took the relaxation's first steps, and DFT finished it. No distortion of lower symmetry was looked for, except any that an order of spins or orbitals brings, so the crystal may be unstable against one.", "The hull is built from a list of measured and predicted phases of these elements, in the same method. Most of those were relaxed by a learned potential and then loosely by DFT, which in a few left the potential's cell as it was.", "In our tests the cohesive energies of 22 transition metals missed by 0.4 eV per atom on average, and a compound carries its elements' errors in proportion.", "The states at the Fermi level are averaged over about 0.1 eV.", "A label such as Ca1 counts that element's sites, in the structure's order.", "The formation energy is relative to fcc Ca, fcc Pd (ferromagnetic in r²SCAN, unlike the real metal; the moments lower that metal by about 10 meV per Pd atom) and fcc Ag.", "Our list of phases has no other structure of this formula, so none was compared."], "values": {"formation_energy_eV_per_atom": -0.609, "energy_above_hull_meV_per_atom": 17, "cohesive_energy_eV_per_atom": 3.67, "band_gap_eV": 0.0, "states_at_fermi_level_per_eV_per_atom": 0.37, "unenhanced_sommerfeld_coefficient_mJ_per_K2_per_mol_of_atoms": 0.87, "density_g_per_cm3": 5.79, "volume_Å3_per_atom": 22.44, "magnetic_order": "none", "dimensions_of_bonding": 3, "is_polar": false, "nearest_neighbours_Å": {"Pd–Pd": 2.66, "Pd–Ag": 2.7, "Ca–Pd": 2.96}, "neighbours": {"Ca1": "7 Pd (1 at 2.96, 2 at 3.10 and 4 at 3.16 Å), 2 Ag at 3.52 Å and 6 Ca (2 at 3.56 and 4 at 3.78 Å)", "Ca2": "6 Pd (1 at 2.96, 1 at 3.01 and 4 at 3.07 Å), 3 Ag (2 at 3.30 and 1 at 3.44 Å) and 5 Ca (1 at 3.56, 2 at 3.73 and 2 at 3.78 Å)", "Pd1": "2 Pd at 2.66 Å (111° apart) and 7 Ca (1 at 2.96, 4 at 3.07 and 2 at 3.10 Å)", "Pd2": "1 Pd at 2.66 Å, 2 Ag at 2.70 Å and 6 Ca at 2.96 to 3.16 Å", "Ag": "4 Pd at 2.70 Å and 8 Ca (4 at 3.30, 2 at 3.44 and 2 at 3.52 Å)"}, "lowest_mixture_of_other_formulas": [{"formula": "Ca2Pd2Ag", "space_group": "Immm", "share_of_atoms": 0.714, "formation_energy_eV_per_atom": -0.609, "structure_is_from": "the Materials Project"}, {"formula": "CaPd", "space_group": "Cmcm", "share_of_atoms": 0.286, "formation_energy_eV_per_atom": -0.67, "structure_is_by_analogy": true}], "energy_above_that_mixture_meV_per_atom": 17}, "structure": {"cell": {"a": 4.316, "b": 10.376, "c": 14.03}, "sites": [["Ca", "4c", 0, 0.0232, 0.25], ["Ca", "8f", 0, 0.302, 0.1016], ["Pd", "4c", 0, 0.7377, 0.25], ["Pd", "8f", 0, 0.4082, 0.594], ["Ag", "4a", 0, 0, 0]], "relaxed_in": "r²SCAN", "before_relaxation": {"source": "a calculated one from the Alexandria database", "space_group": "Cmcm", "cell": {"a": 4.305, "b": 10.483, "c": 14.231}, "sites": [["Ca", "4c", 0, 0.0284, 0.25], ["Ca", "8f", 0, 0.3058, 0.1013], ["Pd", "4c", 0, 0.7452, 0.25], ["Pd", "8f", 0, 0.4041, 0.596], ["Ag", "4a", 0, 0, 0]]}}, "notes_on_the_results": {"notes": ["No lower state came from starting with parallel spins."]}, "run_times": {"relaxation_and_ground_state": ["The learned potential PET-MAD, first guess at the structure, which DFT may not use (14 atoms): 11 s on 4 vCPUs (AMD EPYC).", "r²SCAN single point, 2 runs (14 atoms): 17 s (120 k-points, light settings) and 23 s (40 k-points, spin-polarised) on 4 vCPUs (AMD EPYC).", "r²SCAN single point, 3 runs (14 atoms): from 10 s to 14 s (both of those: 120 k-points, spin-polarised, light settings) on 16 vCPUs, summing to 37 s.", "r²SCAN relaxation, 2 runs (14 atoms): 14 s (180 k-points, 4 steps) and 22 s (288 k-points, 5 steps) on 16 vCPUs (AMD EPYC).", "r²SCAN single point with band energies (14 atoms, 160 k-points, bands at 147 k-points): 20 s on 16 vCPUs (AMD EPYC).", "Together these used 28 vCPU-minutes."]}}